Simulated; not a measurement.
{"material": "amorphous SiO₂/largely crystalline HfO₂ with an oxide layer of 75% Ho and 25% Gd", "family": "dipole layers between amorphous silica and largely crystalline hafnia", "design": {"dopant": "Ho", "codopant": "Gd", "share": 25}, "added_cations_1e14_per_cm2": {"Gd": 1.81, "Ho": 5.44}, "method": "Learned potentials made this structure. NEP89 quenched the two films, and PET-MAD relaxed them, and then, with every mass set to 25 u, melted the middle of the stack at 5000 K, held it at 3200 K for 4.5 ps, cooled it to 1400 K in 9 ps and then to 100 K, and relaxed it. r²SCAN in VASP at 420 eV (PAW, Γ point, dipole correction) then relaxed it for up to 12 steps, towards 0.12 eV/Å. Atoms tagged 0 stayed where the potentials put them, and those tagged 2 moved as one body. A threshold shift is the vacuum step of a blank, which is the same stack with a layer of HfO₂, less this stack's. The learned potential is poor for open 4f shells, so it melted Y in place of Gd, and only the DFT relaxation tells the two apart. There Gd is trivalent, with its 4f electrons held in the core, so their levels are left out of the gap. The learned potential is poor for open 4f shells, so it melted Y in place of Ho, and only the DFT relaxation tells the two apart. There Ho is trivalent, with its 4f electrons held in the core, so their levels are left out of the gap. Our DFT code has no PAW file of Eu, Gd or Yb with 4f in the core, so VASP calculated these cells. The undoped ones are our DFT code's.", "check_against_measurements": "This method missed its check: for six elements, differences between mean shifts were 0.32 V off, where 0.25 was allowed and predicting no change gives 0.44. That supports a large change's direction, and not its size. The other quantities are unchecked. Measured with Gd alone, in other stacks: about −0.35 V from a cap of unknown dose, though +0.11 V without the gate's silicon overlayer (Caraveo-Frescas et al., Applied Physics Letters, 2012). No measured shift was compared for Ho.", "limits": "There is no silicon channel, gate metal or fixed charge, and the layer was put at the interface by hand. The potentials have no explicit long-range electrostatics. PET-MAD's energies favour large dipoles more than r²SCAN's do, so it probably exaggerates differences between layers. The slab's free faces can set its gap. The melt's height is fixed by an assumed volume for each oxide, which the added thickness mostly repeats.", "note": "This is one small glass. Its step scatters from glass to glass by 0.6 to 1.2 V, depending on the layer, so only the mean of many is a prediction. A state's shares are of its weight inside VASP's PAW spheres, and another division would give other shares.", "caution": "Some of these results are doubtful; see the notes after them.", "zero_of_the_shifts": "The blank only adds HfO₂ to HfO₂, which should shift nothing, yet its vacuum step lies 0.26 ± 0.05 V from that of the stack with no layer, for an unknown cause. So the zero of these shifts is unsure by about that much, and those from the blank were mostly more negative than the measured ones. This layer's mean shift is negative from the blank and positive from the stack with no layer, so the calculation doesn't show which way it moves a threshold.", "threshold_shift_of_all_cells_V": {"mean": -0.245, "standard_error": 0.076, "cells": 127, "mean_from_the_stack_with_no_layer": 0.015}, "r2SCAN": {"vacuum_step_hafnia_less_silica_eV": -0.57, "slab_gap_eV": 4.291, "highest_filled_state_shares": {"Si": 0.0, "O": 0.94, "Hf": 0.06, "Ho": 0.0, "Gd": 0.0}, "lowest_empty_state_shares": {"Si": 0.02, "O": 0.26, "Hf": 0.2, "Ho": 0.49, "Gd": 0.03}, "threshold_shift_V": -0.697, "largest_force_left_eV_per_angstrom": 0.187, "dopants": {"Gd": {"effective_coordination_number": 5.34, "oxygen_bond_angstrom": 2.271, "share_of_its_oxygens_on_Si": 0.25, "share_of_its_oxygens_on_Hf": 0.75}, "Ho": {"effective_coordination_number": 5.06, "oxygen_bond_angstrom": 2.245, "share_of_its_oxygens_on_Si": 0.28, "share_of_its_oxygens_on_Hf": 0.76}}, "Si_O_Si_bridges": 46, "oxygens_on_one_Si": 5, "O_O_bonds": 0}, "structure_from_the_learned_potentials": {"cell_angstrom": [10.5, 10.5, 29.0], "elements": "Si O Si O O O O O O Si O O Si O O O Si O O O Si O O O Si O O O O O Si O Si Si Si Si Si Si O O O O O Si Si O O O Si O O Si O Si Si O O Si O Si O O O O Si O O O O O Si O O O O Hf O O O O Hf O O Hf O Hf Hf O O O O O Hf O Hf O Hf O Hf Hf Hf O Hf O Hf O Hf O Hf O O Hf O O Hf O Hf O O O O O O Hf Hf Hf Hf O O O O Hf O O O O O O O O O Hf O O Ho O O Ho O Ho Ho O O O O Gd O O Ho O O O Gd Ho", "tags": "11010110011110111000000011111010111100011100100100101001100110111001000112222112122212121111211211121212221122211211221112111221122222221111221211111111111111111111", "positions_angstrom": [[1.752, 4.587, 13.425], [8.517, 0.454, 12.215], [9.562, 9.841, 6.46], [10.47, 5.003, 10.872], [8.583, 8.67, 5.852], [9.814, 2.659, 11.739], [4.345, 1.711, 11.887], [3.155, 3.699, 8.015], [9.185, 4.072, 5.756], [3.776, 5.576, 11.55], [3.388, 0.233, 9.885], [10.483, 9.196, 12.51], [7.761, 7.8, 9.653], [2.905, 9.26, 7.748], [3.974, 8.183, 9.757], [6.027, 2.998, 10.216], [2.882, 9.281, 9.328], [1.441, 1.63, 7.451], [7.373, 2.01, 5.935], [2.531, 6.176, 7.465], [7.741, 3.559, 6.386], [5.068, 5.57, 7.745], [2.299, 7.861, 5.525], [6.284, 1.317, 8.206], [3.701, 0.317, 11.482], [1.253, 2.964, 9.756], [2.235, 10.475, 12.174], [4.647, 4.299, 12.004], [0.076, 0.522, 10.582], [8.574, 0.166, 7.477], [8.876, 8.593, 12.15], [7.752, 3.458, 8.042], [4.956, 8.179, 11.031], [7.063, 2.433, 9.117], [5.461, 2.926, 11.752], [9.222, 1.27, 11.069], [7.122, 0.737, 6.95], [2.515, 6.272, 5.848], [0.587, 4.054, 7.471], [4.774, 9.606, 11.826], [6.569, 2.566, 12.866], [3.486, 5.476, 9.935], [2.121, 0.061, 5.547], [1.067, 1.28, 5.882], [9.037, 5.754, 11.206], [4.037, 5.784, 5.371], [10.129, 0.573, 5.548], [1.507, 8.934, 10.15], [3.575, 5.255, 8.3], [0.416, 9.106, 6.972], [8.009, 4.79, 11.93], [7.108, 8.424, 6.551], [2.648, 4.154, 14.699], [5.492, 5.781, 6.185], [1.964, 9.177, 6.422], [6.41, 7.88, 10.51], [8.68, 8.865, 10.511], [1.657, 3.068, 8.187], [7.347, 8.009, 8.111], [0.572, 3.526, 11.104], [8.464, 6.352, 9.789], [6.373, 9.893, 6.392], [4.566, 6.943, 11.985], [2.456, 5.743, 12.508], [0.932, 9.895, 11.334], [0.985, 2.749, 5.173], [1.237, 5.369, 5.3], [8.296, 1.71, 9.854], [6.233, 7.219, 5.919], [6.572, 4.59, 5.858], [0.334, 4.105, 5.87], [7.633, 8.766, 13.186], [4.98, 5.144, 17.734], [2.319, 8.22, 22.007], [0.556, 3.287, 23.822], [4.068, 7.107, 22.293], [5.814, 5.7, 21.808], [5.787, 0.755, 17.727], [4.129, 1.329, 19.905], [7.572, 0.48, 23.758], [5.887, 0.151, 19.656], [4.064, 3.291, 23.82], [0.563, 0.478, 23.764], [4.062, 1.856, 22.295], [0.254, 4.609, 19.672], [0.568, 7.104, 22.3], [9.242, 6.002, 19.563], [7.56, 3.29, 23.818], [7.777, 5.171, 18.532], [2.786, 9.582, 18.244], [9.46, 7.603, 15.22], [0.69, 7.077, 20.097], [9.311, 4.44, 23.395], [7.533, 1.352, 20.165], [7.702, 1.334, 16.924], [2.307, 0.443, 21.81], [9.363, 0.566, 19.666], [0.564, 1.781, 20.153], [8.702, 8.538, 16.916], [2.31, 4.439, 23.395], [2.195, 0.52, 19.52], [5.812, 2.971, 22.0], [1.153, 8.262, 18.362], [4.061, 5.731, 23.761], [0.558, 1.853, 22.293], [4.074, 8.539, 23.822], [10.301, 5.764, 15.734], [0.56, 3.987, 16.638], [5.813, 4.441, 23.389], [7.568, 8.54, 23.82], [5.819, 8.223, 21.998], [3.981, 10.192, 16.268], [2.635, 3.83, 18.837], [9.311, 5.7, 21.814], [2.282, 5.606, 19.701], [5.605, 5.87, 15.198], [9.321, 9.692, 23.391], [9.322, 8.221, 22.006], [8.449, 4.931, 15.432], [1.747, 1.552, 17.839], [0.525, 9.772, 19.631], [0.573, 8.536, 23.827], [5.557, 8.86, 19.28], [6.829, 5.1, 16.677], [0.59, 3.124, 18.43], [7.564, 1.856, 22.289], [5.821, 9.689, 23.39], [9.905, 6.888, 17.793], [3.883, 1.88, 16.301], [5.816, 0.447, 21.808], [7.559, 5.732, 23.767], [7.568, 7.106, 22.294], [4.065, 0.48, 23.763], [2.309, 2.968, 22.01], [9.317, 0.446, 21.803], [2.304, 5.695, 21.812], [9.341, 1.928, 18.073], [5.27, 10.14, 14.787], [3.915, 6.658, 20.214], [7.089, 7.286, 16.95], [0.562, 5.728, 23.772], [2.32, 9.689, 23.395], [7.784, 7.195, 20.232], [9.31, 2.974, 22.001], [0.846, 8.759, 14.785], [2.296, 6.633, 17.967], [7.724, 9.916, 15.822], [3.537, 6.063, 16.106], [1.654, 3.37, 12.315], [8.483, 3.626, 13.626], [4.628, 2.87, 18.034], [9.322, 7.018, 12.189], [6.648, 3.086, 16.996], [0.211, 9.211, 16.859], [1.522, 6.804, 15.286], [5.87, 6.764, 19.278], [2.263, 10.468, 15.265], [8.207, 1.863, 15.062], [1.964, 2.184, 15.636], [0.185, 4.783, 13.914], [4.186, 8.158, 16.054], [8.285, 9.972, 18.394], [7.04, 0.457, 13.781], [6.164, 7.982, 14.977]]}, "structure_after_r2SCAN": {"cell_angstrom": [10.5, 10.5, 29.0], "elements": "Si O Si O O O O O O Si O O Si O O O Si O O O Si O O O Si O O O O O Si O Si Si Si Si Si Si O O O O O Si Si O O O Si O O Si O Si Si O O Si O Si O O O O Si O O O O O Si O O O O Hf O O O O Hf O O Hf O Hf Hf O O O O O Hf O Hf O Hf O Hf Hf Hf O Hf O Hf O Hf O Hf O O Hf O O Hf O Hf O O O O O O Hf Hf Hf Hf O O O O Hf O O O O O O O O O Hf O O Ho O O Ho O Ho Ho O O O O Gd O O Ho O O O Gd Ho", "tags": "11010110011110111000000011111010111100011100100100101001100110111001000112222112122212121111211211121212221122211211221112111221122222221111221211111111111111111111", "positions_angstrom": [[1.85, 4.546, 13.376], [8.718, 0.228, 12.061], [9.562, 9.841, 6.46], [10.598, 4.981, 10.869], [8.583, 8.67, 5.852], [9.891, 2.572, 11.688], [4.512, 1.718, 11.884], [3.155, 3.699, 8.015], [9.185, 4.072, 5.756], [3.851, 5.592, 11.518], [3.574, 0.244, 9.833], [10.67, 9.219, 12.438], [7.892, 7.754, 9.599], [2.905, 9.26, 7.748], [4.266, 8.226, 9.61], [6.109, 3.025, 10.192], [3.084, 9.275, 9.305], [1.441, 1.63, 7.451], [7.373, 2.01, 5.935], [2.531, 6.176, 7.465], [7.741, 3.559, 6.386], [5.068, 5.57, 7.745], [2.299, 7.861, 5.525], [6.284, 1.317, 8.206], [3.89, 0.329, 11.43], [1.289, 2.923, 9.744], [2.418, 10.522, 12.117], [4.759, 4.338, 11.97], [0.25, 0.476, 10.467], [8.574, 0.166, 7.477], [8.982, 8.744, 12.026], [7.752, 3.458, 8.042], [5.146, 8.161, 10.964], [7.113, 2.409, 9.111], [5.584, 2.971, 11.734], [9.369, 1.18, 10.958], [7.122, 0.737, 6.95], [2.515, 6.272, 5.848], [0.587, 4.054, 7.471], [4.982, 9.617, 11.724], [6.742, 2.602, 12.785], [3.512, 5.495, 9.919], [2.121, 0.061, 5.547], [1.067, 1.28, 5.882], [9.193, 5.816, 11.142], [4.037, 5.784, 5.371], [10.129, 0.573, 5.548], [1.766, 8.876, 10.191], [3.575, 5.255, 8.3], [0.416, 9.106, 6.972], [8.154, 4.863, 11.866], [7.108, 8.424, 6.551], [2.776, 4.106, 14.62], [5.492, 5.781, 6.185], [1.964, 9.177, 6.422], [6.598, 7.701, 10.563], [8.778, 8.901, 10.352], [1.657, 3.068, 8.187], [7.347, 8.009, 8.111], [0.646, 3.49, 11.101], [8.67, 6.343, 9.671], [6.373, 9.893, 6.392], [4.585, 6.994, 11.922], [2.532, 5.707, 12.459], [1.132, 9.896, 11.287], [0.985, 2.749, 5.173], [1.237, 5.369, 5.3], [8.35, 1.653, 9.826], [6.233, 7.219, 5.919], [6.572, 4.59, 5.858], [0.334, 4.105, 5.87], [7.714, 8.747, 13.071], [5.124, 5.103, 17.508], [2.5, 8.192, 21.729], [0.737, 3.258, 23.544], [4.249, 7.078, 22.016], [5.995, 5.671, 21.53], [5.982, 0.756, 17.49], [4.304, 1.318, 19.632], [7.753, 0.451, 23.481], [6.072, 0.152, 19.403], [4.245, 3.262, 23.543], [0.744, 0.449, 23.487], [4.243, 1.827, 22.018], [0.436, 4.599, 19.428], [0.749, 7.075, 22.023], [9.413, 5.968, 19.325], [7.741, 3.261, 23.54], [7.96, 5.152, 18.284], [2.94, 9.559, 18.003], [9.622, 7.607, 15.021], [0.858, 7.06, 19.844], [9.492, 4.411, 23.117], [7.721, 1.348, 19.898], [7.892, 1.349, 16.729], [2.488, 0.415, 21.532], [9.55, 0.543, 19.42], [0.752, 1.757, 19.898], [8.838, 8.54, 16.68], [2.491, 4.41, 23.118], [2.37, 0.5, 19.276], [5.993, 2.942, 21.722], [1.304, 8.253, 18.134], [4.242, 5.702, 23.484], [0.739, 1.824, 22.015], [4.256, 8.51, 23.544], [10.424, 5.772, 15.607], [0.652, 3.99, 16.452], [5.994, 4.412, 23.112], [7.749, 8.511, 23.542], [6.0, 8.195, 21.721], [4.133, 10.118, 16.099], [2.801, 3.825, 18.555], [9.492, 5.671, 21.537], [2.443, 5.593, 19.443], [5.728, 5.828, 14.99], [9.502, 9.663, 23.113], [9.503, 8.192, 21.729], [8.581, 4.974, 15.262], [1.918, 1.534, 17.599], [0.707, 9.762, 19.384], [0.754, 8.508, 23.55], [5.67, 8.886, 18.978], [6.956, 5.079, 16.471], [0.773, 3.112, 18.202], [7.744, 1.827, 22.011], [6.002, 9.66, 23.113], [10.055, 6.883, 17.565], [4.055, 1.806, 16.073], [5.997, 0.418, 21.53], [7.74, 5.703, 23.49], [7.749, 7.078, 22.017], [4.246, 0.451, 23.486], [2.49, 2.939, 21.732], [9.498, 0.418, 21.526], [2.486, 5.666, 21.534], [9.539, 1.897, 17.843], [5.41, 10.055, 14.622], [4.067, 6.648, 19.957], [7.231, 7.28, 16.704], [0.743, 5.7, 23.494], [2.501, 9.66, 23.118], [7.981, 7.188, 19.971], [9.491, 2.945, 21.724], [1.02, 8.7, 14.61], [2.446, 6.632, 17.731], [7.903, 9.959, 15.644], [3.674, 6.014, 15.923], [1.749, 3.305, 12.284], [8.621, 3.668, 13.532], [4.791, 2.833, 17.768], [9.468, 7.142, 12.029], [6.808, 3.073, 16.753], [0.359, 9.191, 16.642], [1.658, 6.744, 15.092], [6.035, 6.771, 19.026], [2.432, 10.394, 15.106], [8.421, 1.87, 14.884], [2.141, 2.077, 15.453], [0.281, 4.745, 13.805], [4.312, 8.091, 15.852], [8.47, 9.93, 18.196], [7.154, 0.442, 13.658], [6.273, 7.91, 14.766]]}, "notes_on_the_results": {"known_limit": "Where our DFT code holds a lanthanide's 4f shell in the core, it uses pslibrary's PAW files with an added f projector. That projector was set by agreement with VASP, so a repeat in VASP isn't wholly independent. "}, "run_times": ["melt and quench of 2 cells with the learned potential PET-MAD, 64 runs (164 atoms): 2,476 to 5,236 s each on 4 vCPUs (AMD EPYC, Intel Xeon).", "r²SCAN relaxation in VASP, 128 runs (164 atoms): 1,748 to 6,874 s each on 16 vCPUs (AMD EPYC, Intel Xeon).", "HSE06 single point in VASP, 4 runs (164 atoms): 1,313 to 2,103 s each on 16 vCPUs (AMD EPYC, Intel Xeon)."]}